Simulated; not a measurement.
{"formula": "Fe6Ga2Al", "space_group": "C2/m", "property": "magnetic moments under pressure", "method": {"name": "r²SCAN, from cells of slightly less and more volume with the shape and atoms relaxed, at 0 K", "program": "dft", "known_error": "In our tests of r²SCAN on three strongly magnetic metals, the net moment's fall with pressure was within 12% of the measured one in two of them, but three times too small in YFe₂, and in 29 crystals whose d ln m/d ln V was 1 or more, another meta-GGA found no magnetic order in half, and typically differed by a factor of two in the rest."}, "notes": ["The remaining notes are on the crystal's structure and ground state.", "r²SCAN puts the magnetic metals Cr, Fe and Co too low in energy beside many of their compounds, so one that has been made can seem unstable, most of all where that element is among its competing phases.", "r²SCAN can give a metal moments that are too large, or that the real one lacks, and can choose the wrong order."], "values": {"log_moment_slope_with_log_volume": 0.55, "hydrostatic_bulk_modulus_GPa": 154}, "structure": {"cell": {"a": 4.493, "b": 13.126, "c": 4.317, "beta": 117.72}, "sites": [["Fe", "4i", 0.3528, 0, 0.1753], ["Fe", "8j", 0.1578, 0.3318, 0.3321], ["Ga", "4g", 0, 0.1601, 0], ["Al", "2c", 0, 0, 0.5]], "relaxed_in": "r²SCAN", "starting_structure": "a calculated one from the Alexandria database"}, "ground_state": {"method": "r²SCAN", "program": "dft", "energy_above_hull_meV_per_atom": 35, "magnetic_order": "ferromagnetic"}, "notes_on_the_results": {"notes": ["With 2% less and more volume (steps of 0.02 in ln V), and the shape and atoms relaxed, in the same magnetic order, the pressure changes by +3.22 and −2.94 GPa, which is a bulk modulus of 154 GPa. Each 1% of volume changes a by 0.35%, b by 0.34% and c by 0.31%, and the angles too.", "The integral of the spin density's size, which is 1.93 μB per atom, changes by −1.10% when squeezed and by +1.08% when stretched, so d ln m/d ln V is 0.55. The net moment changes by −0.125 and +0.121 μB per formula unit."]}, "run_times": {"this_property": ["r²SCAN relaxation in a fixed cell, 7 runs (9 atoms, 864 k-points, spin-polarised): from 30 s to 71 s (both of those: 3 steps) on 16 vCPUs (AMD EPYC), summing to 6.0 min."]}}